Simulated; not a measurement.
{"formula": "In2Ge2O7", "space_group": "Fd-3m", "property": "point defect", "of": {"defect": "Al on Ge's site"}, "method": {"name": "HSE06 supercell at one k-point, with the atoms held where r²SCAN left them after a search in PBEsol, and corrected for its size", "program": "VASP 6.6.1, with our DFT code for the band gap and the permittivities, and pydefect 0.10.1 for the correction", "known_error": "Only two deep acceptors' levels were checked, which were 0.06 and 0.13 eV deeper than measured."}, "notes": ["VASP then ran HSE06 on six of the defect's structures and on the perfect cell, with the atoms held. Those are the states that were stable in r²SCAN or might become so, and the hybrid hasn't tested any other charge. The valence-band top is the perfect cell's highest level, moved by r²SCAN's step from its k-point to the true top, and the gap of 3.1 eV is HSE06's by our DFT code.", "The remaining notes are on the crystal's structure and ground state.", "The gap of an oxide of Zn, Cd, In or tetravalent Sn in r²SCAN is often half the real one."], "caution": "Some of these results are doubtful; see the notes after them.", "structure": {"origin_choice": 2, "cell": {"a": 9.738}, "sites": [["In", "16c", 0, 0, 0], ["Ge", "16d", 0.5, 0.5, 0.5], ["O", "8a", 0.125, 0.125, 0.125], ["O", "48f", 0.4214, 0.125, 0.125]], "relaxed_in": "r²SCAN", "starting_structure": "a calculated one from the Materials Project"}, "values": {"stable_charges": null, "transition_levels": null}, "ground_state": {"method": "r²SCAN", "program": "our DFT code", "energy_above_hull_meV_per_atom": 0, "magnetic_order": "none"}, "notes_on_the_results": {"notes": ["Charges from +3 to −1 were calculated, in a supercell of 88 atoms whose images lie 9.7 Å apart. There, at one mean-value k-point, away from Γ, VASP relaxed 15 defect structures with PBEsol, and then, with r²SCAN, the best at each charge that the defect held. A relaxation stops, often at its first step in the second functional, once it is predicted to gain under 4 meV more in the first or 8 meV in the second, and that gain is counted. One that runs out of steps may have up to 50 meV left. The size correction (after Kumagai and Oba) uses a static permittivity of 19.8.", "Its levels in HSE06 aren't settled, since not every run finished soundly.", "Counting from the valence-band top, the study from r²SCAN's energies, in the same gap, has (+1/0) at 0.84 eV; (0/−1) at 0.95 eV.", "These further numbers aren't settled. By HSE06's own states, at +2, +1, 0 and −1, (+2/+1) lies 0.20 eV above the valence-band top, the metastable (0/−1) lies 0.66 eV above the valence-band top and (+1/−1) lies 1.02 eV above the valence-band top."]}, "run_times": {"this_property": ["Our DFT code, r²SCAN single point (22 atoms, 4×4×4 k-mesh): 5 s on 4 vCPUs (AMD EPYC 9R45).", "Our DFT code, HSE06 single point with band energies (22 atoms, 4×4×4 k-mesh, bands at 1 k-point): 37 s on 16 vCPUs (AMD EPYC).", "Our DFT code, r²SCAN single point with band energies (22 atoms, 5×5×5 k-mesh, bands at 4 k-points): 7 s on 4 vCPUs (AMD EPYC 9R45).", "Our DFT code, r²SCAN DFPT Γ-point phonons, permittivity and Born charges with their ground state (22 atoms, 4×4×4 k-mesh, further k-points of its own for the field's response): 2.2 min on 4 vCPUs (Intel Xeon).", "pydefect, finite-size charge corrections, 24 runs: 2 to 5 s each on 4 vCPUs (AMD EPYC), summing to 59 s.", "Its runs, timed or not, include those on the perfect crystal, and the semilocal search for the defect's structures."]}}